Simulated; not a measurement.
{"formula": "HgBeTe2", "space_group": "I-42d", "property": "point defect", "of": {"defect": "N on Te's site"}, "method": {"name": "HSE06 supercell at one k-point, with the atoms held where r²SCAN+rVV10 left them after a search in PBEsol, and corrected for its size", "program": "VASP 6.6.1, with our DFT code for the band gap and the permittivities, and pydefect 0.10.1 for the correction", "known_error": "Only two deep acceptors' levels were checked, which were 0.06 and 0.13 eV deeper than measured."}, "notes": ["Charges from +1 to −1 were calculated, in a supercell of 48 atoms whose images lie 11.3 Å apart. There, at one mean-value k-point, away from Γ, VASP relaxed ten defect structures with PBEsol, and then, with r²SCAN+rVV10, the best at each charge that the defect held. A relaxation stops, often at its first step in the second functional, once it is predicted to gain under 4 meV more in the first or 8 meV in the second, and that gain is counted. One that runs out of steps may have up to 50 meV left. The size correction (after Kumagai and Oba) uses a static permittivity of 14.5 to 15.0 by axis.", "Only the nearest neighbours are listed, so longer bonds may be left out.", "The remaining notes are on the crystal's structure and ground state.", "The gap in r²SCAN+rVV10 is typically 20 to 30% too narrow, by our tests.", "With spin–orbit coupling a gap in r²SCAN+rVV10 is usually too narrow, so it needn't be nearer the real one than the gap without."], "caution": "Some of these results are doubtful; see the notes after them.", "structure": {"cell": {"a": 6.127, "c": 11.804}, "sites": [["Hg", "4a", 0, 0, 0], ["Be", "4b", 0, 0, 0.5], ["Te", "8d", 0.3021, 0.25, 0.125]], "relaxed_in": "r²SCAN+rVV10", "starting_structure": "a calculated one from the Alexandria database"}, "values": {"host_band_gap_eV": 1.91, "stable_charges": [1, -1], "further_charges_may_be_stable": true, "transition_levels": [{"charges": "+1/-1", "above_valence_band_eV": 0.03, "below_conduction_band_eV": 1.88}]}, "ground_state": {"method": "r²SCAN+rVV10", "program": "our DFT code", "energy_above_hull_meV_per_atom": 13, "magnetic_order": "none"}, "notes_on_the_results": {"notes": ["VASP then ran HSE06 on three of the defect's structures and on the perfect cell, with the atoms held. Those are the states that were stable in r²SCAN or might become so, and the hybrid hasn't tested any other charge. The valence-band top is the perfect cell's highest level, moved by r²SCAN's step from its k-point to the true top, and the gap of 1.9 eV is HSE06's by our DFT code. These values leave out spin–orbit coupling, which narrows the ground state's gap by 0.27 eV.", "As the Fermi level rises through the gap, the defect's charge goes from +1 to −1. (+1/−1) lies 0.03 eV above the valence-band top and 1.88 eV below the conduction-band bottom. It takes more than one electron at once, but there the charge 0 lies 0.01 eV higher by a hydrogen-like estimate, so near that a negative U isn't shown.", "Counting from the valence-band top, the study from r²SCAN+rVV10's energies, in the same gap, has (0/−1) shallow, about 0.023 eV from the valence-band top by a hydrogen-like model.", "At a charge of −1, it has 2 Be at 1.63 Å and 2 Hg at 2.32 Å, where Te had 2 Be at 2.45 Å and 2 Hg at 2.82 Å, and 2 Be atoms have moved 0.7 to 0.8 Å towards the defect's site. At a charge of +1, it has 2 Be at 1.62 Å and 1 Hg at 2.74 Å, where Te had 2 Be at 2.45 Å and 2 Hg at 2.82 Å (of which 1 Hg is now 4.55 Å away), and lies 1.2 Å off the site, and one Be atom has moved 1.3 Å off its site.", "In HSE06 some of the charge is in a band at a charge of 0, so that state is left out.", "These further numbers aren't settled. A state at a charge of 0 isn't counted, since some of the charge is in a band. If it is counted, then by HSE06's own states, at +1, 0 and −1, (+1/0) lies 0.01 eV above the valence-band top, and (0/−1) lies 0.04 eV above the valence-band top. The energy of so spread a hole depends on the cell. At its one k-point, the perfect crystal's highest filled level lies 0.22 eV below the valence-band top, and the hole gains up to 0.10 eV by exchange with itself.", "A charge of 0 came out stable in r²SCAN, and here its energy is only an estimate, so the level that skips it may be false.", "The level (+1/−1) lies so near the valence-band top that the charge +1 may not be stable."]}, "run_times": {"this_property": ["Our DFT code, r²SCAN single point, 2 runs (8 atoms): 9 s (75 k-points) and 15 s (200 k-points) on 4 vCPUs (AMD EPYC).", "Our DFT code, r²SCAN single point with band energies, 3 runs (8 atoms): from 8 s (5×5×5 k-mesh, bands at 4 k-points) to 14 s (75 k-points, bands at 19 k-points) on 4 vCPUs (AMD EPYC), summing to 36 s.", "Our DFT code, HSE06 single point with band energies (8 atoms, 75 k-points, bands at 3 k-points): 49 s on 16 vCPUs (AMD EPYC).", "Our DFT code, r²SCAN DFPT Γ-point phonons, permittivity and Born charges with their ground state (8 atoms, 5×5×5 k-mesh, 7×7×7 k-mesh for the density and further k-points of its own for the field's response): 84 s on 16 vCPUs (AMD EPYC).", "pydefect, finite-size charge corrections, 11 runs: 2 to 3 s each on 4 vCPUs, summing to 24 s.", "Its runs, timed or not, include those on the perfect crystal, and the semilocal search for the defect's structures."]}}